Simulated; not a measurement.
{"formula": "C16H12N4O22Rb2U", "space_group": "P-1", "property": "spin–orbit splittings at the band edges", "method": {"name": "r²SCAN with spin–orbit coupling", "program": "dft", "known_error": "In our tests on 11 semiconductors with no atom heavier than tellurium, r²SCAN's split-off energies were typically 5% under the measured ones (in Carrier and Wei, arXiv:cond-mat/0403409), while its gaps are usually too narrow, and its spin splittings have had only one test against measurement (Sakano et al., arXiv:1205.3005)."}, "notes": ["The bands, and so the gap, were made self-consistent with spin–orbit coupling, with no atom moved.", "The crystal has an inversion, which with time reversal keeps every level twofold, so no band's spins are split.", "Coordinates of k are in the reciprocal axes of the conventional cell.", "The remaining notes are on the crystal's structure and ground state.", "In our tests on UO₂, CeO₂ and CeF₃, the gap in r²SCAN+U was about 1 to 3 eV too narrow (against the measured gaps in Chen and Kaltsoyannis, J. Phys. Chem. C 126, 11426, 2022; Lukens et al., Chemical Science, 2023; and Itoh et al., Journal of Luminescence, 2009).", "With spin–orbit coupling a gap in r²SCAN+U is usually too narrow, so it needn't be nearer the real one than the gap without."], "structure": {"cell": {"a": 8.191, "b": 8.743, "c": 10.411, "alpha": 109.5, "beta": 108.27, "gamma": 88.86}, "sites": [["Rb", "2i", 0.0595, 0.2681, 0.4896], ["U", "1a", 0, 0, 0], ["C", "2i", 0.1603, 0.6546, 0.8261], ["C", "2i", 0.1796, 0.9088, 0.3075], ["C", "2i", 0.1875, 0.6243, 0.9649], ["C", "2i", 0.2072, 0.754, 0.2013], ["C", "2i", 0.2509, 0.4871, 0.9971], ["C", "2i", 0.265, 0.3323, 0.8825], ["C", "2i", 0.2759, 0.6188, 0.2334], ["C", "2i", 0.3227, 0.6113, 0.3828], ["O", "2i", 0.0876, 0.7823, 0.8204], ["O", "2i", 0.1235, 0.0166, 0.2527], ["O", "2i", 0.1398, 0.265, 0.778], ["O", "2i", 0.1902, 0.1179, 0.0296], ["O", "2i", 0.217, 0.5631, 0.733], ["O", "2i", 0.211, 0.9209, 0.4354], ["O", "2i", 0.2196, 0.5474, 0.4164], ["O", "2i", 0.4186, 0.2814, 0.9102], ["O", "2i", 0.4522, 0.0302, 0.714], ["O", "2i", 0.4804, 0.6729, 0.4641], ["O", "2i", 0.4924, 0.7166, 0.7225], ["N", "2i", 0.1638, 0.7533, 0.0673], ["N", "2i", 0.2953, 0.4861, 0.1315], ["H", "2i", 0.37, 0.0006, 0.6168], ["H", "2i", 0.4134, 0.3093, 0.2053], ["H", "2i", 0.4209, 0.1744, 0.829], ["H", "2i", 0.3879, 0.6568, 0.7164], ["H", "2i", 0.471, 0.9283, 0.7336], ["H", "2i", 0.4967, 0.678, 0.5668]], "relaxed_in": "r²SCAN+U (U = 1 eV on uranium)", "starting_structure": "a measured one from the Crystallography Open Database"}, "values": {"r²SCAN_gap_without_the_coupling_eV": 2.48, "r²SCAN_gap_with_the_coupling_eV": 2.32, "valence_top_at": "zone-boundary point k = (0.5, 0.5, −0.5)", "conduction_bottom_at": "zone-boundary point k = (0.5, 0.5, −0.5)", "valence_spin_splitting_meV": 0, "valence_spin_splitting_coefficient_α_eV_Å": 0, "conduction_spin_splitting_meV": 0, "conduction_spin_splitting_coefficient_α_eV_Å": 0}, "ground_state": {"method": "r²SCAN+U", "program": "dft", "energy_above_hull_meV_per_atom": 136, "magnetic_order": "none"}, "notes_on_the_results": {"notes": ["Without the coupling, the conduction edge at the zone-boundary point k = (0.5, −0.5, 0) has three levels within 136 meV. With it, the second pair of levels there lies 58 meV higher than the first, and the third 674 meV higher. The closest fit to one threefold level has a split-off energy of 360 meV. That doesn't count as a value, since they may be unrelated f levels of U.", "Without the coupling, the valence edge isn't a threefold level that lies clear of the other bands, so it gets no split-off energy."]}, "run_times": {"this_property": ["r²SCAN single point, 2 runs (57 atoms): 10 s (18 k-points) and 27 s (72 k-points) on 16 vCPUs (AMD EPYC).", "r²SCAN single point with band energies, 2 runs (57 atoms, 18 k-points): 25 s (bands at 55 k-points) and 40 s (bands at 77 k-points) on 16 vCPUs.", "r²SCAN+SOC single point with band energies (57 atoms, 18 k-points, with a search for the band edges over many further k-points): 38 s on 16 vCPUs (AMD EPYC).", "Together these used 37 vCPU-minutes."]}}